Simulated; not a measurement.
{"formula": "SrC2", "space_group": "C2/c", "property": "relaxed structure and formation energy", "method": {"name": "r²SCAN", "program": "dft", "known_error": "On alloys and other crystals with few anions or none in our tests, it missed measured formation enthalpies by 0.05 eV per atom and volumes by 1.5% on average. Its competing phases and elements may have used any of our builds. Put on one zero, their energies agreed within 0.13 meV per atom in nine of ten, but about one magnetic run in fifty ended in another state."}, "notes": ["A learned potential took the relaxation's first steps, and DFT finished it. No distortion of lower symmetry was looked for, except any that an order of spins or orbitals brings, so the crystal may be unstable against one.", "The hull is built from a list of measured and predicted phases of these elements, in the same method. Most of those were relaxed by a learned potential and then loosely by DFT, which in a few left the potential's cell as it was.", "The gap in r²SCAN is typically 20 to 30% too narrow, by our tests."], "caution": "Some of these results are doubtful; see the notes after them.", "values": {"formation_energy_eV_per_atom": -0.141, "energy_above_hull_meV_per_atom": 7, "cohesive_energy_eV_per_atom": 5.82, "band_gap_eV": 2.53, "gap_is_direct": false, "least_direct_gap_eV": 2.85, "density_g_per_cm3": 3.21, "volume_Å3_per_atom": 19.26, "magnetic_order": "none", "dimensions_of_bonding": 3, "is_polar": false, "nearest_neighbours_Å": {"C–C": 1.25, "Sr–C": 2.76}, "neighbours": {"Sr": "8 C at 2.76 to 2.99 Å [2 more C at 3.29 Å]", "C": "1 C at 1.25 Å and 4 Sr at 2.76 to 2.99 Å"}, "lowest_mixture_of_other_formulas": [{"formula": "Sr2C3", "space_group": "C2/m", "share_of_atoms": 0.741, "formation_energy_eV_per_atom": -0.172, "structure_is_from": "our own calculations"}, {"formula": "SrC6", "space_group": "P6_3/mmc", "share_of_atoms": 0.259, "formation_energy_eV_per_atom": -0.081, "structure_is_from": "the Materials Project"}], "energy_above_that_mixture_meV_per_atom": 7}, "measured": ["Measured on SrC2 (tetragonal, I4/mmm): density 3.2 g/cm³.", "Measured on SrC2 (I4/mmm): density 3.19 g/cm³ (pycnometry).", "Measured on SrC2 (tetragonal, I4/mmm): formation enthalpy -84.5 kJ/mol (298 K).", "Measured on SrC2 (I4/mmm): formation enthalpy -18 kcal/mol (298 K).", "Measured on SrC2 (I4/mmm): formation enthalpy -75 kJ/mol (298 K).", "Measured: volume 19.25 Å³/atom (diffraction)."], "structure": {"cell": {"a": 7.04, "b": 4.457, "c": 7.718, "beta": 107.35}, "sites": [["Sr", "4e", 0, 0.1796, 0.25], ["C", "8f", 0.2221, 0.3543, 0.9439]], "relaxed_in": "r²SCAN", "before_relaxation": {"source": "a calculated one from the Materials Project", "space_group": "C2/c", "cell": {"a": 7.058, "b": 4.432, "c": 7.789, "beta": 107.83}, "sites": [["Sr", "4e", 0, 0.1788, 0.25], ["C", "8f", 0.2247, 0.3531, 0.9424]]}}, "notes_on_the_results": {"notes": ["Through its 8 C, Sr shares edges with 12 Sr.", "The formation energy is relative to fcc Sr (ferromagnetic in r²SCAN, unlike the real metal; the moments lower that metal by about 8 meV per Sr atom) and graphite.", "Another structure of this formula, one built by analogy with a form of CaC₂, in space group C2/m, lies 1 meV per atom above the crystal, which counts as a tie, and has nearly the same volume.", "The relaxed crystal is itself among the listed phases, one from the Materials Project, and the Materials Project or the COD lists a sample in its space group.", "No moments survive from a start with parallel spins.", "The band gap is indirect, from a point near k = (0, 0.44, 0) to the zone-boundary point k = (1, 0, 0). The least direct gap lies at the zone-boundary point k = (1, 0, 0). Here k is in the reciprocal axes of the conventional cell."]}, "run_times": {"relaxation_and_ground_state": ["r²SCAN single point, 2 runs (6 atoms): 7 s (72 k-points, spin-polarised) and 10 s (324 k-points) on 4 vCPUs (AMD EPYC).", "r²SCAN relaxation (6 atoms, 72 k-points, 6 steps): 10 s on 4 vCPUs (AMD EPYC).", "r²SCAN single point with band energies, 2 runs (6 atoms, 72 k-points): 5 s (bands at 13 k-points) and 10 s (bands at 163 k-points) on 4 vCPUs (AMD EPYC).", "Together these used 2.8 vCPU-minutes."]}}